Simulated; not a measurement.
{"stack_from_the_bottom_up": "Mo(110) | 4 atomic planes of Re(0001) | Mo(110)", "subject": "The electrical resistance and the adhesion of a thin crystalline layer between two conductors, as at the floor of a via in a chip's wiring.", "series": ["Conductors on both sides of 4 atomic planes of Re(0001) (what changes is the conductor, and with it the match of the lattices)", "Liners between two crystals of Mo(110) (what changes is the liner, which is one sheet, a film of about 1 nm, or a few such films)"], "method": {"structure": "Plane-wave PAW r²SCAN in our DFT code, at 0 K, with a smooth cutoff centred on 450 eV and no spin–orbit coupling. The slab has 200 atoms and 98 Å², with vacuum beyond it and a dipole correction. Its crystals share one plane lattice, at which each bulk was relaxed along the normal. Each lead's outer planes keep that bulk's spacing, and the upper ones move as one block. The rest was relaxed with 10 k-points in the plane and 0.2 eV of Gaussian smearing, without spin.", "search": "The learned potentials PET-MAD-XS and PET-MAD proposed forms, in 360 relaxations and short anneals. Those varied each crystal's translation and twin, and the number of each lead's atoms at its face (by whole formula units), which come from or go to its bulk. 2 of 2 independent searches ended within 0.01 J/m² of PET-MAD's lowest. r²SCAN relaxed 4 forms, and the lowest that kept both leads' crystals whole is given. The faces, their terminations and orientation, and the repeat were chosen, and not searched. The interfaces were kept sharp, so mixing and reaction weren't tried.", "resistance": "Landauer transmission at zero bias between two semi-infinite perfect crystals, from plane-wave PAW DFT in our DFT code, in r²SCAN, PBEsol and LAK (the meta-GGA of Lebeda, Aschebrock and Kümmel), all on one structure. The junction's potential comes from a slab of 340 atoms, with about 15 Å or more of each crystal, k-points that span 38 Å or more, a Gaussian smearing of 0.1 eV and no search for lower electronic states. Each crystal's potential comes from a bulk run of its own. The plane waves fade out smoothly around 450 eV in r²SCAN, 330 eV in PBEsol and 570 eV in LAK. The conductance per area, G, is averaged over the electrons' energies at 300 K, with the atoms at rest, and is summed over 50 inequivalent k-points in r²SCAN, on a fixed mesh of 12×8. With G₁ and G₂ the perfect crystals' ballistic conductances, the specific resistance is 1/G − (1/G₁ + 1/G₂)/2, a formula that takes the arriving electrons' directions to be randomised. 1 fΩ m² is 10⁻¹⁵ Ω m².", "adhesion": "The work of adhesion parts two materials. A bare lead is left with a perfect, pure face, for which any atoms come from or go to its bulk, and a film stays on its other side. The stack has the same layers from both ends, so only its upper side was parted. Each half keeps the stack's plane lattice, and was shaken and relaxed by r²SCAN, with no search for reconstructions. The energies are single points with 18 k-points and 0.15 eV of smearing, extrapolated to none, each with a search for lower electronic states, which tries other magnetic orders in r²SCAN only. PBEsol and RPBE use r²SCAN's structures, scaled evenly to their own mean volume of the two leads."}, "checks_and_errors": {"resistance": "This method missed its lab check. On sharp joins of 27 pairs of elemental metals, the main method differed from the resistances measured in cold, mostly sputtered multilayers by a factor of 1.8 on average, with 16 too high, and several off by over threefold. A magnet counted by a quarter of the sum of its two spins' resistances. Without the 4 pairs that mix most in those samples the mean factor was 1.6. Where two pairs' measurements differ by over 75%, it ordered them rightly 83% of the time. Through a layer of h-BN it was many orders of magnitude under the one measurement, whose transferred sheet may not have been in clean contact. We found no usable measurement for a conducting liner, a residue or a compound's join. As a second code, SIESTA with TBtrans repeated 88 of our smaller junctions in PBEsol, on the same structures and by the same formula. Of those, 53 had a liner or residue, and 81 were drawn at random. It gave no result on 2 more. It hadn't finished 2 more. Our DFT code's whole resistance differed from SIESTA's by a median 1.9%, and by at most 17%.", "adhesion": "Works of adhesion missed our lab check, on 12 similar pairs, nearly all with Cu. Clean cells at 0 K differed from the measurements, most of which were made hot, by 99% of their size on average (10 too high).", "our_tests_of_these_stacks": "In 12 stacks, longer leads with refined k-points moved the resistance by under 4%, but by 9% through graphene. In eight, denser k-points moved the work by under 1%. Relaxing 4 Å more of each lead moved the work by up to 3%, and the resistance by up to 4% in six joins and by 5, 9 and 21% through three crystalline films. In 11 such stacks drawn at random, a search of twice the effort from another seed found a form over 0.01 J/m² lower once, by 0.08 J/m². The match matters more: Mo(001) | TiN(001) | Mo(001) had about three times the resistance and twice the adhesion with Mo[100] along TiN[110], atom for atom, as with their cube axes aligned, at 8:9 cells.", "limits": "The film has no vacancies or grain boundaries, and its atoms are at rest, so it lacks a real film's own resistivity, and its resistance needn't rise with its thickness. A real liner is often amorphous, off its formula or oxidised. A small repeat has no widely spaced misfit dislocations, and fixes the crystals' orientation and strain."}, "layers_in_r²SCAN": {"lower Mo": {"crystal": "bcc", "surface_cells": 14, "principal_strains_in_the_plane_percent": [0.4, -0.2], "strain_along_the_normal_percent": -0.1}, "Re": {"crystal": "hcp", "surface_cells": 15, "principal_strains_in_the_plane_percent": [0.5, -0.9], "height_from_its_lowest_atom_to_its_highest_A": 6.9, "mean_and_largest_distance_of_an_atom_from_its_crystal's_site_A": [0.1, 0.32], "least_angle_between_its_closest_rows_and_those_of_the_crystal_below_deg": 11}, "upper Mo": {"crystal": "bcc", "surface_cells": 14, "principal_strains_in_the_plane_percent": [0.4, -0.2], "strain_along_the_normal_percent": -0.1, "least_angle_between_its_closest_rows_and_those_of_the_crystal_below_deg": 11}, "atoms_added_to_the_lower_and_the_upper_lead's_perfect_face": [0, 0]}, "resistance": {"by_method": {"r²SCAN": {"specific_resistance_fOhm_m2": 1.31, "conductance_per_fOhm_m2": 0.4603, "perfect_crystal's_ballistic_conductance_per_fOhm_m2": 1.16, "percent_of_channels_reflected": 60.3, "change_in_the_resistance_on_every_other_k_point_percent": 0.7}, "PBEsol": {"specific_resistance_fOhm_m2": 1.24, "conductance_per_fOhm_m2": 0.4817, "perfect_crystal's_ballistic_conductance_per_fOhm_m2": 1.2, "percent_of_channels_reflected": 59.7, "change_in_the_resistance_on_every_other_k_point_percent": 0.5}, "LAK": {"specific_resistance_fOhm_m2": 1.41, "conductance_per_fOhm_m2": 0.4327, "perfect_crystal's_ballistic_conductance_per_fOhm_m2": 1.11, "percent_of_channels_reflected": 61.0, "change_in_the_resistance_on_every_other_k_point_percent": 2.0}}, "range_across_methods_as_percent_of_their_mean": 13.0, "what_it_adds_to_a_via_of_10_by_10_nm_in_r²SCAN_ohm": 13.1}, "adhesion": {"Re | upper Mo": {"work_of_adhesion_J_m2": {"r²SCAN": 4.78, "PBEsol": 5.08, "RPBE": 4.13}, "work_functions_of_the_parted_faces_in_r²SCAN_eV": {"lower half": 4.99, "upper half": 4.51}}}, "other_low_forms": [{"r²SCAN_energy_over_the_given_form_J_m2": 0.012, "r²SCAN_specific_resistance_fOhm_m2": 1.44}], "with_copper_for_comparison": {"Cu(111) | 4 atomic planes of Re(0001) | Cu(111)": {"specific_resistance_fOhm_m2": {"r²SCAN": 2.4, "PBEsol": 2.28, "LAK": 2.63}, "work_of_adhesion_J_m2": {"r²SCAN": 3.29, "PBEsol": 3.54, "RPBE": 2.59}}}, "bonds_and_charges_in_r²SCAN": {"lower Mo | Re": {"spacing_of_the_two_first_layers_A": 2.33, "their_ranges_of_heights_A": [0.14, 0.31], "pairs_of_the_two_materials": {"Mo-Re": {"shortest_A": 2.54, "within_3.48_A": {"per_nm2": 48.7, "mean_A": 2.94}}}, "atoms_at_the_interface": {"lower Mo": {"Mo": {"atoms": 14, "mean_bader_charge_e": 0.16}}, "Re": {"Re": {"atoms": 15, "mean_bader_charge_e": -0.17}}}}, "Re | upper Mo": {"spacing_of_the_two_first_layers_A": 2.33, "their_ranges_of_heights_A": [0.3, 0.14], "pairs_of_the_two_materials": {"Re-Mo": {"shortest_A": 2.54, "within_3.48_A": {"per_nm2": 48.7, "mean_A": 2.94}}}, "atoms_at_the_interface": {"Re": {"Re": {"atoms": 15, "mean_bader_charge_e": -0.17}}, "upper Mo": {"Mo": {"atoms": 14, "mean_bader_charge_e": 0.16}}}}, "the leads' deeper relaxed planes": {"lower Mo": {"Mo": {"atoms": 28, "mean_bader_charge_e": 0.01}}, "upper Mo": {"Mo": {"atoms": 28, "mean_bader_charge_e": 0.01}}}, "net_bader_charge_e_per_nm2": {"lower Mo": 2.3, "Re": -4.6, "upper Mo": 2.3}}, "structure": {"about": "The relaxed slab. Its first 28 atoms and its next 28 are perfect crystal, which the lower and the upper lead continue.", "cell_A": [[8.2156, 0.0, 0.0], [1.4703, 11.9848, 0.0], [0.0, 0.0, 43.0]], "atoms_A": [["Mo", 6.078, 1.712, 8.726], ["Mo", 6.98, 4.28, 8.726], ["Mo", 7.882, 6.848, 8.726], ["Mo", 8.784, 9.417, 8.726], ["Mo", 0.0, 0.0, 8.726], ["Mo", 0.902, 2.568, 8.726], ["Mo", 1.804, 5.136, 8.726], ["Mo", 2.706, 7.705, 8.726], ["Mo", 3.608, 10.273, 8.726], ["Mo", 3.039, 0.856, 8.726], ["Mo", 3.941, 3.424, 8.726], ["Mo", 4.843, 5.992, 8.726], ["Mo", 5.745, 8.561, 8.726], ["Mo", 6.647, 11.129, 8.726], ["Mo", 7.598, 2.14, 6.5], ["Mo", 8.5, 4.708, 6.5], ["Mo", 1.186, 7.277, 6.5], ["Mo", 2.088, 9.845, 6.5], ["Mo", 1.52, 0.428, 6.5], ["Mo", 2.421, 2.996, 6.5], ["Mo", 3.323, 5.564, 6.5], ["Mo", 4.225, 8.133, 6.5], ["Mo", 5.127, 10.701, 6.5], ["Mo", 4.559, 1.284, 6.5], ["Mo", 5.461, 3.852, 6.5], ["Mo", 6.363, 6.42, 6.5], ["Mo", 7.264, 8.989, 6.5], ["Mo", 8.166, 11.557, 6.5], ["Mo", 5.844, 3.618, 33.421], ["Mo", 4.942, 1.05, 33.421], ["Mo", 5.51, 10.466, 33.421], ["Mo", 4.609, 7.898, 33.421], ["Mo", 3.707, 5.33, 33.421], ["Mo", 2.805, 2.762, 33.421], ["Mo", 1.903, 0.194, 33.421], ["Mo", 2.471, 9.61, 33.421], ["Mo", 1.569, 7.042, 33.421], ["Mo", 0.667, 4.474, 33.421], ["Mo", 7.981, 1.906, 33.421], ["Mo", 8.55, 11.322, 33.421], ["Mo", 7.648, 8.754, 33.421], ["Mo", 6.746, 6.186, 33.421], ["Mo", 7.363, 4.046, 35.648], ["Mo", 6.462, 1.478, 35.648], ["Mo", 7.03, 10.894, 35.648], ["Mo", 6.128, 8.326, 35.648], ["Mo", 5.226, 5.758, 35.648], ["Mo", 4.324, 3.19, 35.648], ["Mo", 3.422, 0.622, 35.648], ["Mo", 3.991, 10.038, 35.648], ["Mo", 3.089, 7.47, 35.648], ["Mo", 2.187, 4.902, 35.648], ["Mo", 1.285, 2.334, 35.648], ["Mo", 1.854, 11.75, 35.648], ["Mo", 9.167, 9.182, 35.648], ["Mo", 8.265, 6.614, 35.648], ["Mo", 1.658, 0.368, 15.409], ["Mo", 2.456, 3.034, 15.497], ["Mo", 3.215, 5.633, 15.408], ["Mo", 4.17, 8.127, 15.424], ["Mo", 5.166, 10.626, 15.426], ["Mo", 4.625, 1.144, 15.413], ["Mo", 5.312, 3.791, 15.42], ["Mo", 6.233, 6.434, 15.392], ["Mo", 7.275, 9.002, 15.406], ["Mo", 8.328, 11.562, 15.404], ["Mo", 7.824, 2.196, 15.494], ["Mo", 8.339, 4.805, 15.375], ["Mo", 1.072, 7.303, 15.355], ["Mo", 2.111, 9.805, 15.372], ["Mo", 3.071, 0.858, 13.198], ["Mo", 3.923, 3.418, 13.201], ["Mo", 4.804, 5.982, 13.18], ["Mo", 5.737, 8.556, 13.161], ["Mo", 6.687, 11.114, 13.164], ["Mo", 6.111, 1.71, 13.216], ["Mo", 6.952, 4.27, 13.2], ["Mo", 7.845, 6.869, 13.151], ["Mo", 8.79, 9.426, 13.158], ["Mo", 0.038, 0.009, 13.186], ["Mo", 0.91, 2.568, 13.216], ["Mo", 1.773, 5.136, 13.18], ["Mo", 2.687, 7.709, 13.147], ["Mo", 3.631, 10.267, 13.16], ["Mo", 4.567, 1.287, 10.969], ["Mo", 5.454, 3.845, 10.961], ["Mo", 6.352, 6.41, 10.95], ["Mo", 7.262, 8.989, 10.939], ["Mo", 8.172, 11.565, 10.955], ["Mo", 7.603, 2.144, 10.966], ["Mo", 8.491, 4.703, 10.965], ["Mo", 1.179, 7.274, 10.947], ["Mo", 2.089, 9.852, 10.948], ["Mo", 1.527, 0.437, 10.961], ["Mo", 2.42, 2.993, 10.967], ["Mo", 3.315, 5.554, 10.958], ["Mo", 4.223, 8.128, 10.951], ["Mo", 5.132, 10.707, 10.957], ["Re", 4.643, 11.685, 17.788], ["Re", 1.868, 11.638, 17.671], ["Re", 7.27, 11.543, 17.731], ["Re", 4.541, 2.13, 17.758], ["Re", 1.798, 1.951, 17.793], ["Re", 7.157, 1.908, 17.935], ["Re", 6.21, 4.436, 17.705], ["Re", 3.362, 4.411, 17.776], ["Re", 0.685, 4.278, 17.796], ["Re", 7.578, 6.793, 17.625], ["Re", 4.767, 6.722, 17.734], ["Re", 2.076, 6.826, 17.74], ["Re", 8.825, 9.235, 17.665], ["Re", 6.019, 9.124, 17.735], ["Re", 3.354, 9.272, 17.749], ["Re", 4.622, 0.46, 19.959], ["Re", 1.85, 0.405, 19.983], ["Re", 7.357, 0.367, 19.997], ["Re", 5.966, 2.856, 20.017], ["Re", 3.203, 2.803, 19.964], ["Re", 0.48, 2.798, 20.018], ["Re", 7.414, 5.21, 19.923], ["Re", 4.666, 5.209, 19.912], ["Re", 1.933, 5.23, 19.966], ["Re", 8.816, 7.6, 19.885], ["Re", 6.105, 7.606, 19.885], ["Re", 3.361, 7.635, 19.927], ["Re", 1.971, 9.99, 19.887], ["Re", 7.463, 10.001, 19.921], ["Re", 4.742, 10.038, 19.932], ["Re", 4.703, 11.604, 22.229], ["Re", 1.979, 11.614, 22.264], ["Re", 7.424, 11.567, 22.219], ["Re", 4.592, 2.014, 22.266], ["Re", 1.879, 2.02, 22.264], ["Re", 7.335, 1.985, 22.223], ["Re", 6.031, 4.412, 22.24], ["Re", 3.281, 4.41, 22.222], ["Re", 0.547, 4.391, 22.183], ["Re", 7.493, 6.816, 22.185], ["Re", 4.729, 6.766, 22.134], ["Re", 2.001, 6.823, 22.132], ["Re", 8.846, 9.215, 22.167], ["Re", 6.074, 9.161, 22.191], ["Re", 3.339, 9.252, 22.156], ["Re", 4.675, 0.496, 24.417], ["Re", 1.869, 0.384, 24.483], ["Re", 7.341, 0.35, 24.402], ["Re", 5.929, 2.896, 24.417], ["Re", 3.117, 2.824, 24.523], ["Re", 0.406, 2.8, 24.41], ["Re", 7.337, 5.208, 24.377], ["Re", 4.484, 5.18, 24.439], ["Re", 1.797, 5.344, 24.351], ["Re", 8.896, 7.669, 24.357], ["Re", 6.156, 7.488, 24.389], ["Re", 3.539, 7.711, 24.223], ["Re", 2.08, 9.967, 24.476], ["Re", 7.522, 9.92, 24.362], ["Re", 4.895, 10.062, 24.419], ["Mo", 1.4, 2.306, 26.795], ["Mo", 1.832, 11.789, 26.779], ["Mo", 9.032, 9.243, 26.742], ["Mo", 8.233, 6.579, 26.652], ["Mo", 7.471, 3.977, 26.745], ["Mo", 6.517, 1.482, 26.728], ["Mo", 6.992, 10.968, 26.724], ["Mo", 6.062, 8.467, 26.735], ["Mo", 5.376, 5.82, 26.727], ["Mo", 4.455, 3.176, 26.756], ["Mo", 3.414, 0.609, 26.743], ["Mo", 3.831, 10.032, 26.744], ["Mo", 2.864, 7.413, 26.659], ["Mo", 2.346, 4.803, 26.771], ["Mo", 2.842, 2.741, 28.998], ["Mo", 1.898, 0.183, 28.991], ["Mo", 2.434, 9.6, 28.963], ["Mo", 1.561, 7.041, 28.934], ["Mo", 0.698, 4.474, 28.969], ["Mo", 8.001, 1.9, 29.003], ["Mo", 8.527, 11.328, 28.99], ["Mo", 7.617, 8.751, 28.952], ["Mo", 6.763, 6.192, 28.948], ["Mo", 5.882, 3.628, 28.969], ["Mo", 4.95, 1.054, 28.988], ["Mo", 5.471, 10.48, 28.984], ["Mo", 4.576, 7.899, 28.933], ["Mo", 3.735, 5.339, 28.949], ["Mo", 4.334, 3.199, 31.198], ["Mo", 3.425, 0.62, 31.209], ["Mo", 3.986, 10.029, 31.193], ["Mo", 3.084, 7.466, 31.182], ["Mo", 2.196, 4.907, 31.183], ["Mo", 1.293, 2.335, 31.201], ["Mo", 1.853, 11.742, 31.201], ["Mo", 9.16, 9.173, 31.188], ["Mo", 8.267, 6.616, 31.181], ["Mo", 7.372, 4.056, 31.19], ["Mo", 6.464, 1.482, 31.198], ["Mo", 7.026, 10.888, 31.192], ["Mo", 6.12, 8.322, 31.179], ["Mo", 5.233, 5.765, 31.187]]}, "run_times": ["r²SCAN relaxation of a bulk crystal, in our DFT code (1 atoms): 4 s on 8 vCPUs (AMD EPYC).", "r²SCAN relaxation of a bulk crystal, in our DFT code (2 atoms): 6 s on 16 vCPUs (AMD EPYC).", "r²SCAN relaxation of the bulk crystals on their common plane lattice, in our DFT code (2 atoms): 137 s on 16 vCPUs (Intel Xeon).", "search for the stack's forms with the learned potentials PET-MAD-XS and PET-MAD, 2 runs (200 atoms): 641 to 660 s each on 16 vCPUs (Intel Xeon).", "r²SCAN relaxation of the stack, in our DFT code, 4 runs (199 to 200 atoms): 93 to 117 s each on one H100.", "r²SCAN single point of a strained bulk crystal, in our DFT code (1 atoms): 142 s on 16 vCPUs (Intel Xeon).", "r²SCAN single point, in our DFT code, 4 runs (70 to 200 atoms): 50 to 135 s each on one H100.", "r²SCAN relaxation of one of the parted halves, in our DFT code (130 atoms): 23 s on one H100.", "PBEsol relaxation of a bulk crystal, in our DFT code (1 atoms): 6 s on 8 vCPUs (AMD EPYC).", "PBEsol single point, in our DFT code, 2 runs (130 to 200 atoms): 41 to 68 s each on one H100.", "RPBE relaxation of a bulk crystal, in our DFT code (1 atoms): 6 s on 8 vCPUs (AMD EPYC).", "RPBE single point, in our DFT code, 2 runs (130 to 200 atoms): 40 to 72 s each on one H100.", "r²SCAN relaxation of one of the parted halves, in our DFT code (70 atoms): 143 s on 16 vCPUs (AMD EPYC).", "r²SCAN single point, in our DFT code, in which at least one calculation stopped for want of memory: 2,165 s on 16 vCPUs (Intel Xeon).", "PBEsol single point, in our DFT code (70 atoms): 1,325 s on 16 vCPUs (Intel Xeon).", "RPBE single point, in our DFT code (70 atoms): 941 s on 16 vCPUs (AMD EPYC).", "r²SCAN transmission in our DFT code, 2 runs (340 atoms): 199 to 228 s each on one H100.", "PBEsol transmission in our DFT code (340 atoms): 152 s on one H100.", "LAK transmission in our DFT code (340 atoms): 326 s on one H100."]}